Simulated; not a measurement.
{"formula": "RuRhPt4", "space_group": "P4/mmm", "property": "plasma frequency and Fermi velocity", "method": {"name": "r²SCAN", "program": "The DFT code and BoltzTraP2 26.3.1", "known_error": "In our tests on 28 metals, its plasma frequencies missed the measured ones by 13% in the median and were mostly too high, most of all in the magnets Fe and FeSn, at 1.7 and 2.6 times the measured."}, "notes": ["BoltzTraP2 interpolated the bands from 2028 irreducible k-points. The sums over the Fermi surface are at 300 K, without spin–orbit coupling. The plasma frequency is Drude's, unscreened. All electrons are taken to have one mean free path λ, which isn't calculated. Correlations that make electrons heavier are left out.", "These are the figures of the magnetic order that is given, and can change much with that order.", "The remaining notes are on the crystal's structure and ground state.", "The magnetic orders were compared without spin–orbit coupling, which is strong on Rh, and can change which is lowest.", "r²SCAN can give a metal moments that are too large, or that the real one lacks, and can choose the wrong order."], "caution": "The crystal's structure or ground state is in some doubt; see the notes after the results.", "structure": {"cell": {"a": 2.743, "c": 11.792}, "sites": [["Ru", "1a", 0, 0, 0], ["Rh", "1d", 0.5, 0.5, 0.5], ["Pt", "2g", 0, 0, 0.3355], ["Pt", "2h", 0.5, 0.5, 0.159]], "relaxed_in": "r²SCAN", "starting_structure": "a calculated one from the Alexandria database"}, "values": {"plasma_frequency_eV": 6.09, "rms_fermi_velocity_1e5_m_per_s": 4.46, "resistivity_times_mean_free_path_1e-16_ohm_m2": 6.66, "lowest_plasma_frequency_eV": 4.26, "highest_plasma_frequency_eV": 6.82, "resistivity_times_mean_free_path_along_best_axis_1e-16_ohm_m2": 5.18, "resistivity_times_mean_free_path_along_worst_axis_1e-16_ohm_m2": 15.5}, "ground_state": {"method": "r²SCAN", "program": "dft", "energy_above_hull_meV_per_atom": 11, "magnetic_order": "antiferromagnetic", "kind_of_order_is_decided_in_this_method": false}, "notes_on_the_results": {"notes": ["The plasma frequency is 6.82 eV in the ab plane and 4.26 along c, with a root mean square of 6.09. On their own k-mesh, these sums have 1.06 states per eV and atom at the Fermi level.", "The resistivity times λ is 5.18 × 10⁻¹⁶ Ω m² in the ab plane and 15.5 along c, with a harmonic mean of 6.66.", "The remaining notes are on the crystal's structure and ground state.", "The magnetic order is undecided, since the lowest states are too close to rank with confidence."]}, "run_times": {"this_property": ["r²SCAN single point with band energies, 18 runs (12 atoms, 648 k-points, spin-polarised): from 28 s (bands at 64 k-points) to 71 s (bands at 320 k-points) on 16 vCPUs (AMD EPYC), summing to 15 min.", "BoltzTraP2, band interpolation and Boltzmann transport, 5 runs (12 atoms, 54 bands): from 16 s (338 irreducible k-points) to 65 s (2,028 irreducible k-points) on 4 vCPUs (AMD EPYC), summing to 2.3 min.", "Together these used 4.1 vCPU-hours."]}}